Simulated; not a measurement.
{"formula": "Ge4Se3S", "space_group": "P-1", "property": "a dopant's or impurity's charge states, levels and formation energy", "of": {"defect": "Ca on Ge's site", "site": ["Ge", "2i", 0.2437, 0.8702, 0.3798]}, "series": ["Guests on Ge's site in Ge4Se3S (P-1)", "Ca on Ge's site in different crystals"], "results": {"r²SCAN+rVV10": {"method": {"name": "r²SCAN+rVV10 supercell at one k-point, searched from several starting structures in PBEsol, corrected for its size, and set against HSE06's band edges, with the energies of the states that are stable or nearly so from a larger supercell of 144 atoms at four k-points", "program": "VASP 6.6.1 for the supercells and the alignment of the band edges, and our DFT code for the host's permittivities, gap in HSE06 and competing phases, with our own scripts for the search, the relaxations and the size correction", "known_error": "As it's run here, against 16 measured levels of s and p elements on a site (12 in Si or Ge), this method was 0.09 eV off on average, or 7% of the gap (34% at worst), where guessing mid-gap is 31% off. That passed our mark. It gave no value for 2 more. The tests of the method as it's run here weren't blind: the calculation, and our rules for which values count, were refined after results on those cases had been seen, though nothing was fitted to them. Formation energies were checked only for 8 interstitial 3d metals in Si, and were 0.43 eV (16%) from measured ones on average, and mostly too low.", "formation_energies": "They are VASP's, all lowered by 0.01 eV, which is our DFT code's difference from it on single points at a charge of 0, each with its own elements. That is because VASP's PAW files here are lighter."}, "values": {"host_band_gap_in_HSE06_eV": 1.46, "stable_charges": [0], "transition_levels": [], "formation_energy_with_fermi_level_at_valence_band_top_eV": {"0": 0.78}, "formation_energy_with_fermi_level_in_mid_gap_eV": 0.78, "growth_for_these_energies": {"favours_the_defect": "most", "chemical_potentials_from_elements_at_0_K_eV": {"Ca": -4.42, "Ge": 0.0}, "in_equilibrium_with": ["the phases into which the crystal would decompose, in its place", "elemental Ge", "solid GeS₂ from the Materials Project", "solid Ca₂GeS₄ from the Materials Project"]}}, "bader_charges": {"method": "Bader's partition of r²SCAN+rVV10's density in our DFT code, on VASP's structures and spins, in units of e. They are usually much smaller than formal charges.", "by_the_cell's_charge": {"0": {"guest": 1.5, "atom_that_it_replaces": 0.75, "nearest_neighbours": [{"element": "Ge", "count": 2, "mean_charge": 0.65, "in_the_perfect_crystal": 0.74}, {"element": "Se", "count": 4, "mean_charge": -0.79, "in_the_perfect_crystal": -0.68}, {"element": "S", "count": 3, "mean_charge": -0.94, "in_the_perfect_crystal": -0.86}]}}}, "second_code": {"method": "Our DFT code repeated the stable states in r²SCAN+rVV10 as single points on VASP's structures and spins, with its own PAW files and its own energies of the elements. It then searched each for a lower electronic state, with the spin free and the atoms held. The structures, the band edges, any change in a larger supercell and any hydrogen-like estimate are taken from the first calculation, so those aren't checked.", "formation_energy_from_the_elements_in_mid_gap": {"VASP_eV": -3.63, "dft_eV": -3.64, "difference_as_percent": -0.2}, "search_by_charge": {"0": "It found no state more than 0.05 eV lower."}}}, "HSE06": {"method": {"name": "HSE06 supercell at one k-point, with the atoms relaxed from where r²SCAN+rVV10 left them after a search in PBEsol, and corrected for its size, with r²SCAN+rVV10's changes of energy in a larger supercell of 144 atoms at four k-points", "program": "Our DFT code, after the semilocal runs in VASP 6.6.1, with our own scripts for the search, the relaxations and the size correction", "known_error": "As it's run here, against 18 measured levels of s and p elements on a site (13 in Si or Ge), this method was 0.08 eV off on average, or 9% of the gap (36% at worst), and mostly too high, where guessing mid-gap is 32% off. That passed our mark. The tests of the method as it's run here weren't blind: the calculation, and our rules for which values count, were refined after results on those cases had been seen, though nothing was fitted to them."}, "values": {"host_band_gap_eV": 1.47, "stable_charges": [0], "transition_levels": []}}, "DD-RSH-CAM": {"method": {"name": "DD-RSH-CAM supercell at one k-point, with the atoms relaxed from where r²SCAN+rVV10 left them after a search in PBEsol, and corrected for its size, with r²SCAN+rVV10's changes of energy in a larger supercell of 144 atoms at four k-points", "program": "Our DFT code, after the semilocal runs in VASP 6.6.1, with our own scripts for the search, the relaxations and the size correction", "known_error": "As it's run here, against 16 measured levels of s and p elements on a site (13 in Si or Ge), this method was 0.10 eV off on average, or 10% of the gap (42% at worst), and mostly too high, where guessing mid-gap is 31% off. That passed our mark. It gave no value for 2 more. The tests of the method as it's run here weren't blind: the calculation, and our rules for which values count, were refined after results on those cases had been seen, though nothing was fitted to them."}, "values": {"host_band_gap_eV": 1.41, "stable_charges": [0], "transition_levels": []}}}, "agreement": "The functionals r²SCAN+rVV10, HSE06 and DD-RSH-CAM agree that this defect stays neutral, with no donor or acceptor level. These results aren't independent: the hybrids start from r²SCAN+rVV10's structures and spins, or from each other's, and try no other charge, and r²SCAN+rVV10 takes HSE06's band edges.", "formation_energy_from_the_elements_in_mid_gap": {"about": "The guest comes from its element at 0 K, and any atom that it replaces returns to its own, so no compound limits their chemical potentials. The Fermi level is in the middle of HSE06's gap, and each method has its own lowest charge there. The elements have r²SCAN's structures and magnetic orders in each method, but for weak moments and moves worth under 0.05 eV, and any change that r²SCAN found in a larger supercell is added in each. Unless it's noted otherwise, the r²SCAN and rev-vdW-DF2 values are VASP's, shifted by our DFT code's difference from it on single points in r²SCAN. The HSE06 value comes from the same code and supercells as its levels, with no dispersion forces. The rev-vdW-DF2 value comes from single points in VASP on r²SCAN's structures and spins, at each charge within 0.5 eV of the lowest in r²SCAN. HSE06's and rev-vdW-DF2's formation energies haven't been checked against measurements.", "r²SCAN+rVV10": {"program": "VASP, shifted towards our DFT code", "charge": 0, "energy_eV": -3.64}, "HSE06": {"program": "our DFT code", "charge": 0, "energy_eV": -3.42, "by_charge_with_fermi_level_at_valence_band_top_eV": {"0": -3.42}}, "rev-vdW-DF2": {"program": "VASP, shifted towards our DFT code", "charge": 0, "energy_eV": -3.09}, "agreement": {"on_the_sign": "they agree", "spread_eV": 0.55, "spread_as_percent_of_the_mean_size": 16}}, "explaining_quantities": {"about": "These are for the first supercell, and the charges that came out stable, except those whose energy is only an estimate. Each functional relaxes from the last one's structure, and stops once it's predicted to gain under 8 meV more (16 in r²SCAN, after its first step), so distances may be a few hundredths of an Å off its own minimum, or still the last one's. One k-point can split bonds that should be equal, by as much as 6% for a soft centre in a narrow gap, and so a splitting of that size doesn't show a real distortion. A guest's move off its site may be false too. Orbitals are Kohn–Sham ones at the supercell's one k-point, which misses the band edges, and count from that functional's own valence-band top with no correction for the cell's charge, so they aren't transition levels. The nearest atoms needn't all be bonded.", "host_band_edges_on_r²SCAN+rVV10's_structure_with_the_mean_potentials_aligned": {"r²SCAN+rVV10": {"valence_band_top_eV": 0.0, "conduction_band_bottom_eV": 1.1}, "HSE06": {"valence_band_top_eV": -0.16, "conduction_band_bottom_eV": 1.3}}, "host_static_permittivity_in_r²SCAN_principal_values": [17.0, 17.6, 21.9], "r²SCAN+rVV10": {"moments_and_shares": "within VASP's atomic spheres", "nearest_atoms_of_the_replaced_atom_Å": {"S": [2.44], "Se": [2.56, 2.58]}, "by_charge": {"0": {"nearest_atoms_Å": {"S": [2.84, 3.2, 3.21], "Se": [2.91, 2.94, 3.12, 3.49], "Ge": [3.15, 3.21]}, "guest_off_its_site_Å": 0.49, "largest_move_of_a_host_atom_Å": 0.19, "the_cell's_moment_μB": 0, "highest_filled_orbital": {"eV": -0.15, "percent_on_the_guest": 0}, "lowest_empty_orbital": {"eV": 1.24, "percent_on_the_guest": 0}}}}, "HSE06": {"moments_and_shares": "Hirshfeld's and Voronoi's, in our DFT code", "nearest_atoms_of_the_replaced_atom_Å": {"S": [2.43], "Se": [2.56, 2.56]}, "by_charge": {"0": {"nearest_atoms_Å": {"S": [2.83, 3.21, 3.23], "Se": [2.9, 2.93, 3.14], "Ge": [3.19, 3.24]}, "guest_off_its_site_Å": 0.48, "largest_move_of_a_host_atom_Å": 0.18, "the_cell's_moment_μB": 0, "highest_filled_orbital": {"eV": -0.14, "percent_on_the_guest": 0}, "lowest_empty_orbital": {"eV": 1.62, "percent_on_the_guest": 1}}}}, "DD-RSH-CAM": {"moments_and_shares": "Hirshfeld's and Voronoi's, in our DFT code", "nearest_atoms_of_the_replaced_atom_Å": {"S": [2.44], "Se": [2.56, 2.57]}, "by_charge": {"0": {"nearest_atoms_Å": {"S": [2.82, 3.2, 3.23], "Se": [2.9, 2.93, 3.14], "Ge": [3.18, 3.24]}, "guest_off_its_site_Å": 0.47, "largest_move_of_a_host_atom_Å": 0.19, "the_cell's_moment_μB": 0, "highest_filled_orbital": {"eV": -0.13, "percent_on_the_guest": 0}, "lowest_empty_orbital": {"eV": 1.57, "percent_on_the_guest": 1}}}}}, "structure": {"host": {"relaxed_in": "r²SCAN+rVV10", "relaxed_by": "our DFT code", "cell": {"a": 5.879, "b": 5.879, "c": 11.485, "alpha": 101.76, "beta": 102.22, "gamma": 100.71}, "sites": [["Ge", "2i", 0.1277, 0.246, 0.1248], ["Ge", "2i", 0.2418, 0.616, 0.6208], ["Ge", "2i", 0.2437, 0.8702, 0.3798], ["Ge", "2i", 0.3627, 0.2547, 0.8678], ["Se", "2i", 0.2075, 0.697, 0.1512], ["Se", "2i", 0.2975, 0.8064, 0.8498], ["Se", "2i", 0.3033, 0.2989, 0.3545], ["S", "2i", 0.1889, 0.2112, 0.6502]], "starting_structure": "an ordered model of a disordered alloy, made by putting other elements into a structure from the Materials Project or the Crystallography Open Database and relaxing it with the learned potential PET-OMat"}, "defect_in_r²SCAN+rVV10": {"supercell_vectors_Å": [[-11.759, 0.017, -0.021], [3.539, -2.952, -10.849], [-3.71, -11.548, 0.007]], "the_16_nearest_atoms_from_the_guest_by_charge_Å": {"0": [["S", -2.77, -0.21, -0.59], ["Se", -0.26, 2.84, -0.6], ["Se", 0.22, -0.12, -2.93], ["Se", 0.74, -2.94, -0.75], ["Ge", -0.68, -1.98, 2.36], ["S", -1.56, 1.32, 2.46], ["S", 3.11, -0.16, -0.75], ["Ge", 1.89, 1.1, 2.36], ["Se", 1.86, -1.49, 2.55], ["Ge", -2.68, -2.58, -0.35], ["Ge", 2.2, 3.28, -0.36], ["Ge", 3.24, -2.57, -0.41], ["Ge", 2.7, 0.22, -3.17], ["Ge", 0.26, -2.59, -3.3], ["Ge", -3.09, 0.13, -2.94], ["Ge", -0.69, 3.06, -3.08]]}}}, "notes": {"on all the methods": ["Charges from +2 to −2 were calculated, in a supercell of 64 atoms whose images lie 11.8 Å apart. There, at one mean-value k-point, away from Γ, VASP relaxed 65 defect structures with PBEsol, and then, with r²SCAN+rVV10, the best at each charge that the defect held. A relaxation stops, often at its first step in the second functional, once it is predicted to gain under 4 meV more in the first or 8 meV in the second (16 after its first step), and that gain is counted. One that runs out of steps may have up to 50 meV left. The size correction (after Kumagai and Oba) uses a static permittivity of 17 to 22 by axis. Of the structures in PBEsol, 4 began from random distortions on the reported site, at a charge of 0. Where PBEsol left other forms near the best there, the lowest few were relaxed in r²SCAN+rVV10 too. Last, one in PBEsol began from the best structure of a nearby charge. That stage found no clearly lower state that is counted. Each of three sites of Ge had its own search through the charges. The numbers here are for the site Ge3, on which the defect costs least in r²SCAN+rVV10, to within 0.1 eV, in mid-gap. Of the four sites that Ge has, only three were calculated.", "The levels on the other sites are only for information, and are from r²SCAN+rVV10's energies in the first supercell, counted from HSE06's valence-band top. On Ge2 it costs 0.02 eV less in mid-gap, and has no level in the gap. On Ge1 it costs 0.03 eV more in mid-gap, and has no level in the gap.", "An electron that might trap itself beside it wasn't sought.", "Only the nearest neighbours are listed, so longer bonds may be left out.", "An element's sites are numbered in the order in which the structure lists them.", "Every value leaves out spin–orbit coupling, which in r²SCAN+rVV10 hardly changes the host's gap.", "The host was relaxed with its symmetry kept. On a coarser k-mesh that both codes took, VASP's gap with the supercell's PAW files differs from our DFT code's in HSE06 by −0.006 eV (−0.4%), and in DD-RSH-CAM by +0.026 eV (+1.8%).", "DD-RSH-CAM's share of exact exchange comes from the electronic permittivity in r²SCAN, and wasn't made self-consistent. Fitted to the screening in the random-phase approximation on r²SCAN's bands, its inverse range is 1.24 Å⁻¹.", "The search can still miss a lower structure. In 91 settled defects of a random sample, twelve further random starting structures at each charge that they held lowered the least energy at some Fermi level by over 0.1 eV in 11, in r²SCAN's first supercell. The median of those falls was 0.4 eV (17% of the gap), and the largest 1.9 eV. Counting unstable charges too, 27 of 424 states fell by over 0.1 eV. This record's values include no such further random structures.", "To scale any error here, 0.1 eV is 6.9% of this crystal's gap in HSE06. The tests and other runs of ours that the methods' notes cite mostly used earlier builds of the programs."], "on r²SCAN+rVV10": ["Aligned by the mean electrostatic potential, HSE06's valence-band top lies 0.16 eV below r²SCAN+rVV10's, and its conduction-band bottom 0.19 eV above r²SCAN+rVV10's, whose gap is 1.10 eV with the supercell's settings. Unless it is said below, a deep level stays put while those edges move, so its depth changes by that edge's shift.", "With r²SCAN+rVV10, VASP also relaxed the states that are stable or nearly so in a larger supercell, of 144 atoms whose images lie 15.6 Å apart, and corrected them likewise. That changed their energies by −0.04 eV at 0. In that cell they and the perfect crystal were last relaxed with four k-points in place of one, which by itself changed their energies by up to 0.04 eV. The results include those changes, while the structures are the first cell's. Any other charge takes the change of the nearest one that was repeated. Counting from the valence-band top, the first cell alone gave no level in the gap.", "The defect is neutral at every Fermi level, with no level in the gap.", "At a charge of 0, it has 3 S at 2.84 to 3.21 Å, 4 Se at 2.91 to 3.49 Å and 2 Ge at 3.15 to 3.21 Å, where Ge had 1 S at 2.43 Å and 2 Se at 2.56 Å, and lies 0.5 Å off the site.", "These energies put the crystal 31 meV per atom above its competing phases of other formulas, so it is taken as level with them, which narrows the chemical potentials' range or fixes them.", "With the Fermi level at the valence-band top, the formation energy is 2.43 eV at a charge of +2. By these runs that charge is never stable, and in a larger cell the defect may not keep it.", "The supercell's shape and volume were held, and the strain around this Ca reaches its images, so the formation energies may be too high or too low.", "The chemical potentials rest on energies at 0 K in r²SCAN+rVV10, by our DFT code, of the elements, the host and any competing phases, each relaxed within its symmetry and searched for lower magnetic states in small cells. Those phases were picked from lists of known and predicted crystals by earlier calculations and learned potentials' estimates, so one may have been missed. Unmeasured cells that seem to be only the host with a little of the guest weren't counted."], "on HSE06": ["Our DFT code then relaxed the perfect cell and two of the defect's structures in HSE06, on the same lattice but without dispersion forces. The perfect cell's atoms moved by up to 0.02 Å, which gained 0.02 eV, and the defect's structures were given the same moves beforehand. The valence-band top and the gap of 1.47 eV are HSE06's by our DFT code for the crystal's own cell, whose atoms were relaxed likewise, but on a k-mesh and with its symmetry kept. That widened the gap by 0.01 eV.", "At each structure's end our DFT code searched for a lower electronic state, with the net spin free. The atoms were held in that search, so it can miss a state that is lower only once they have moved. For the states that count it found none more than 0.03 eV lower.", "With r²SCAN+rVV10, VASP also relaxed the states that are stable or nearly so in a larger supercell, of 144 atoms whose images lie 15.6 Å apart, and corrected them likewise. That changed their energies by −0.04 eV at 0. In that cell they and the perfect crystal were last relaxed with four k-points in place of one, which by itself changed their energies by up to 0.04 eV. HSE06 wasn't run in that cell, and its energies at those charges are given the same changes. Any other charge takes the change of the nearest one that was repeated.", "The defect is neutral at every Fermi level, with no level found in the gap. No positive state was found to be stable in the gap. No negative state was found to be stable in the gap.", "Counting from the valence-band top, the study from r²SCAN+rVV10's energies, in HSE06's gap of 1.46 eV on r²SCAN's structure, has no level in the gap.", "At a charge of 0, it has 3 S at 2.83 to 3.23 Å, 4 Se at 2.90 to 3.54 Å and 2 Ge at 3.19 to 3.24 Å, where Ge had 1 S at 2.43 Å and 2 Se at 2.56 Å, and lies 0.5 Å off the site.", "The defect's own relaxation in HSE06 gained 0.03 eV at +2 and 0.02 eV at 0."], "on DD-RSH-CAM": ["Our DFT code then relaxed the perfect cell and two of the defect's structures in DD-RSH-CAM, on the same lattice but without dispersion forces. The perfect cell's atoms moved by up to 0.02 Å, which gained 0.01 eV, and the defect's structures were given the same moves beforehand. The valence-band top and the gap of 1.41 eV are DD-RSH-CAM's by our DFT code for the crystal's own cell, whose atoms were relaxed likewise, but on a k-mesh and with its symmetry kept. That hardly changed the gap. DD-RSH-CAM's share of exact exchange falls from 100% at short range to 8% at long range, which is the inverse of the crystal's electronic permittivity, and is half way between at 0.4 Å.", "At each structure's end our DFT code searched for a lower electronic state, with the net spin free. The atoms were held in that search, so it can miss a state that is lower only once they have moved. For the states that count it found none more than 0.03 eV lower.", "With r²SCAN+rVV10, VASP also relaxed the states that are stable or nearly so in a larger supercell, of 144 atoms whose images lie 15.6 Å apart, and corrected them likewise. That changed their energies by −0.04 eV at 0. In that cell they and the perfect crystal were last relaxed with four k-points in place of one, which by itself changed their energies by up to 0.04 eV. DD-RSH-CAM wasn't run in that cell, and its energies at those charges are given the same changes. Any other charge takes the change of the nearest one that was repeated.", "The defect is neutral at every Fermi level, with no level found in the gap. No positive state was found to be stable in the gap. No negative state was found to be stable in the gap.", "Counting from the valence-band top, the study from r²SCAN+rVV10's energies, in HSE06's gap of 1.5 eV, has no level in the gap.", "At a charge of 0, it has 3 S at 2.82 to 3.23 Å, 4 Se at 2.90 to 3.54 Å and 2 Ge at 3.18 to 3.24 Å, where Ge had 1 S at 2.43 Å and 2 Se at 2.56 Å, and lies 0.5 Å off the site.", "The defect's own relaxation in DD-RSH-CAM gained 0.03 eV at +2 and 0.02 eV at 0."]}, "run_times": ["HSE06 single point, with a search for lower states, in our DFT code (64 atoms): 206 s on 8 vCPUs (AMD EPYC).", "HSE06 relaxation, with a search for lower states, in our DFT code, 3 runs (64 atoms): 131 to 777 s each on 8 vCPUs (AMD EPYC, Intel Xeon).", "HSE06 band edges of the host in our DFT code (16 atoms): 18 s on 16 vCPUs (AMD EPYC).", "HSE06 relaxation of the host's own cell in our DFT code (16 atoms): 236 s on 8 vCPUs (Intel Xeon).", "HSE06 band edges of the host in our DFT code (16 atoms): 35 s on 8 vCPUs (AMD EPYC).", "DD-RSH-CAM single point, with a search for lower states, in our DFT code (64 atoms): 311 s on 8 vCPUs (AMD EPYC).", "DD-RSH-CAM relaxation, with a search for lower states, in our DFT code, 3 runs (64 atoms): 286 to 1,189 s each on 8 vCPUs (AMD EPYC, Intel Xeon).", "DD-RSH-CAM band edges of the host in our DFT code (16 atoms): 32 s on 16 vCPUs (AMD EPYC).", "DD-RSH-CAM relaxation of the host's own cell in our DFT code (16 atoms): 495 s on 8 vCPUs (Intel Xeon).", "DD-RSH-CAM band edges of the host in our DFT code (16 atoms): 177 s on 8 vCPUs (Intel Xeon).", "HSE06 single point of a reference in our DFT code, 2 runs (1 to 2 atoms): 12 to 16 s each on 8 vCPUs (AMD EPYC).", "r²SCAN+rVV10 single point, with a search for lower states, in our DFT code, 2 runs (64 atoms): 91 to 227 s each on 8 vCPUs (Intel Xeon).", "r²SCAN+rVV10 single point of a reference in our DFT code, 2 runs (1 to 2 atoms): 3 to 4 s each on 8 vCPUs (AMD EPYC)."]}